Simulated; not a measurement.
{"formula": "V6PtGe", "space_group": "Pm-3", "property": "electric field gradients and quadrupole couplings", "method": {"name": "r²SCAN", "program": "dft", "known_error": "In our tests on 74 crystals, none a known magnet or with a U, 83 quadrupole couplings lay typically 10% from the measured ones, but small ones can be far off, and in four salts with nearly degenerate d orbitals Fe's Mössbauer splittings were mostly 1.6 to 3 times too large."}, "notes": ["The gradients are for atoms at rest. Vzz is the tensor's principal value of largest size. A coupling is the size of eQVzz/h, for the isotope's tabulated quadrupole moment Q (Stone, IAEA, INDC(NDS)-0833, 2021).", "Spin–orbit coupling is left out, which can move the gradients at and beside Pt. In our tests it moved some heavy elements' by next to nothing, and Bi's in Bi₂Se₃ by over half.", "The gradients are those of the magnetic state, whose order, uneven filling of the orbitals or slight distortion can give a site a gradient or an asymmetry that the structure's symmetry forbids. Where it makes a site's atoms differ, the largest is given. An NQR line leaves out the hyperfine field of that order, which would split it."], "caution": "Some of these results are doubtful; see the notes after them.", "values": {"sites": {"V": {"Vzz_1e21_V_per_m2": 2.46, "asymmetry": 0.56, "Vzz_axis": "along ⟨100⟩", "isotope": "51V", "quadrupole_coupling_size_MHz": 3.09, "highest_NQR_line_MHz": 0.64}, "Pt": {"Vzz_1e21_V_per_m2": null}, "Ge": {"Vzz_1e21_V_per_m2": 0.5, "asymmetry": 0.0, "isotope": "73Ge", "quadrupole_coupling_size_MHz": 2.38, "highest_NQR_line_MHz": 0.397}}}, "structure": {"cell": {"a": 4.774}, "sites": [["V", "6f", 0.2498, 0, 0.5], ["Pt", "1a", 0, 0, 0], ["Ge", "1b", 0.5, 0.5, 0.5]], "relaxed_in": "r²SCAN", "starting_structure": "a calculated one, made by putting other elements into a structure from the Materials Project or the Crystallography Open Database and relaxing it with the learned potential PET-OMat"}, "ground_state": {"method": "r²SCAN", "program": "dft", "energy_above_hull_meV_per_atom": 17, "magnetic_order": "antiferromagnetic", "kind_of_order_is_decided_in_this_method": false}, "notes_on_the_results": {"notes": ["In 10²¹ V/m², Vzz comes out as +1.0 (asymmetry 0.00) at Pt. That isn't given as a value, since this run lacks the harder PAW data that we use for that element.", "By Löwdin's projections, V's d orbitals hold 4.01 electrons, and dxy + dx²−y² − (dxz + dyz)/2 − dz² is +0.13, with z along the axis of Vzz. These counts move charge from anions to cations, so they compare only between sites with like neighbours, and to about 0.03 electron. A positive imbalance makes Vzz more positive, but uneven p orbitals, which aren't counted, often outweigh it.", "At Ge, a coarser mesh of k-points may change the gradient by up to a quarter, or by 0.04 × 10²¹ V/m² where it is small.", "The remaining notes are on the crystal's structure and ground state.", "The magnetic order is undecided, since the lowest states are too close to rank with confidence. DFT often gives a metal weak moments that the real one lacks, so this one's may not be real.", "In its magnetic order, a distortion strains the crystal by up to 0.3% and shifts atoms by up to 0.01 Å, which is averaged out in the structure that is given."]}, "run_times": {"this_property": ["r²SCAN single point with electric field gradients, 2 runs (8 atoms, spin-polarised): 2.1 min (2,000 k-points) and 3.2 min (3,456 k-points) on 16 vCPUs (AMD EPYC).", "r²SCAN single point (8 atoms, 864 k-points, spin-polarised): 64 s on 16 vCPUs (AMD EPYC).", "Together these used 1.7 vCPU-hours."]}}